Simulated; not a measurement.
{"formula": "AgInGeTe4", "space_group": "I-4", "property": "relaxed structure and formation energy", "method": {"name": "r²SCAN+rVV10", "program": "dft", "known_error": "On compounds with a large volume per atom in our tests, it missed measured formation enthalpies by 0.06 eV per atom and volumes by 1.7% on average. Its competing phases and elements may have used any of our builds. Put on one zero, their energies agreed within 0.13 meV per atom in nine of ten, but about one magnetic run in fifty ended in another state."}, "notes": ["A learned potential took the relaxation's first steps, and DFT finished it. No distortion of lower symmetry was looked for, except any that an order of spins or orbitals brings, so the crystal may be unstable against one.", "The values with spin–orbit coupling rest on a further run, with no atom moved. All the others leave it out.", "The hull is built from a list of measured and predicted phases of these elements, in the same method. Most of those were relaxed by a learned potential and then loosely by DFT, which in a few left the potential's cell as it was.", "In our tests the cohesive energies of 22 transition metals missed by 0.4 eV per atom on average, and a compound carries its elements' errors in proportion.", "The formation energy is relative to fcc Ag, fcc In, diamond Ge and trigonal Te.", "Our list of phases has no other structure of this formula, so none was compared.", "r²SCAN+rVV10 puts Cu's and Ag's filled d levels too high, so such a compound's gap is typically 0.6 to 1.1 eV too narrow, and can close.", "With spin–orbit coupling a gap in r²SCAN+rVV10 is usually too narrow, so it needn't be nearer the real one than the gap without."], "structure": {"cell": {"a": 6.145, "c": 11.901}, "sites": [["Ag", "2a", 0, 0, 0], ["In", "2c", 0, 0.5, 0.25], ["Ge", "2b", 0, 0, 0.5], ["Te", "8g", 0.2054, 0.2677, 0.6329]], "relaxed_in": "r²SCAN+rVV10", "before_relaxation": {"source": "a guess, made by putting other elements into another crystal's structure, and relaxing or resizing it with learned potentials", "space_group": "I-4", "cell": {"a": 6.219, "c": 11.864}, "sites": [["Ag", "2a", 0, 0, 0], ["In", "2c", 0, 0.5, 0.25], ["Ge", "2b", 0, 0, 0.5], ["Te", "8g", 0.2068, 0.2653, 0.6328]]}}, "values": {"formation_energy_eV_per_atom": -0.219, "energy_above_hull_meV_per_atom": 0, "cohesive_energy_eV_per_atom": 3.06, "band_gap_eV": 0.93, "gap_is_direct": false, "least_direct_gap_eV": 1.06, "density_g_per_cm3": 5.96, "volume_Å3_per_atom": 32.09, "magnetic_order": "none", "formation_energy_with_spin_orbit_eV_per_atom": -0.215, "band_gap_with_spin_orbit_eV": 0.69, "least_direct_gap_with_spin_orbit_eV": 0.8, "dimensions_of_bonding": 3, "is_polar": false, "nearest_neighbours_Å": {"Ge–Te": 2.61, "Ag–Te": 2.8, "In–Te": 2.82}, "neighbours": {"Ag": "4 Te at 2.80 Å [AgTe₄ tetrahedron]", "In": "4 Te at 2.82 Å [InTe₄ tetrahedron, angles 104 to 121°]", "Ge": "4 Te at 2.61 Å [GeTe₄ tetrahedron, angles 105 to 112°]", "Te": "1 Ge at 2.61 Å, 1 Ag at 2.80 Å and 1 In at 2.82 Å"}, "lowest_mixture_of_other_formulas": [{"formula": "InGeTe3", "space_group": "P-31m", "share_of_atoms": 0.635, "formation_energy_eV_per_atom": -0.266, "structure_is_by_analogy": true}, {"formula": "Ag8GeTe6", "space_group": "Pna2_1", "share_of_atoms": 0.238, "formation_energy_eV_per_atom": -0.076, "structure_is_by_analogy": true}, {"formula": "AgInTe2", "space_group": "I-42d", "share_of_atoms": 0.064, "formation_energy_eV_per_atom": -0.325, "structure_is_from": "the Materials Project"}, {"formula": "Te", "share_of_atoms": 0.064}], "energy_above_that_mixture_meV_per_atom": -12}, "notes_on_the_results": {"notes": ["Through its 4 Te, Ag shares corners with 4 In and 4 Ge. Through its 4 Te, In shares corners with 4 Ag and 4 Ge. Through its 4 Te, Ge shares corners with 4 Ag and 4 In.", "The relaxed crystal is itself among the listed phases, one built by analogy with a form of AgInGeSe₄.", "No moments survive from a start with parallel spins.", "The band gap is indirect, from Γ to the zone-boundary point k = (0, 0, 1). The least direct gap lies at Γ. Here k is in the reciprocal axes of the conventional cell."]}, "run_times": {"relaxation_and_ground_state": ["The learned potential PET-MAD, first guess at the structure, which DFT may not use (7 atoms): 11 s on 4 vCPUs (Intel Xeon).", "r²SCAN+rVV10 single point, 3 runs (7 atoms): from 10 s (4×4×4 k-mesh) to 20 s (200 k-points) on 4 vCPUs (AMD EPYC), summing to 47 s.", "r²SCAN+rVV10 relaxation (7 atoms, 75 k-points, 6 steps): 24 s on 4 vCPUs (AMD EPYC).", "r²SCAN+rVV10 single point with band energies (7 atoms, 5×5×5 k-mesh, bands at 87 k-points): 13 s on 16 vCPUs (AMD EPYC).", "r²SCAN+rVV10 single point with band energies (7 atoms, 5×5×5 k-mesh, bands at 6 k-points): 14 s on 4 vCPUs (AMD EPYC).", "r²SCAN+rVV10+SOC single point with band energies, 2 runs (7 atoms, 4×4×4 k-mesh): 14 s (with a search for the band edges over many further k-points) and 15 s (bands at 8 k-points) on 16 vCPUs (AMD EPYC).", "Together these used 18 vCPU-minutes."]}}